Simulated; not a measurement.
{"material": "amorphous Al₅₀Ti₂₇Ta₁₇Hf₆ oxide", "family": "amorphous high-κ oxides", "design": {"base": "Al", "second": "Hf", "second_percent": 6, "third": "Ti", "third_percent": 27, "fourth": "Ta", "fourth_percent": 17, "nitrogen": 0}, "nominal_atomic_percent": {"Al": 17.64, "Hf": 2.12, "O": 64.73, "Ta": 6.0, "Ti": 9.52}, "method": "One cell of this glass, which learned potentials quenched from the melt and DFT then relaxed. One cell's values scatter about the glass's. Springs kept the hot anions from pairing. So fast a quench leaves more disorder than a real glass has, and the composition may really crystallise or unmix. VASP then calculated the cells in r²SCAN+rVV10 at one k-point, without spin. A cell counts as relaxed if no force is over 0.15 eV/Å. A learned potential proposes how the ions follow a strain or a field, and directions in which it slides are pinned. That can leave one cell's modulus a fifth too high. The moduli are Voigt's averages, an upper bound. Neighbours are counted within 1.32 times the cation's usual distance to its three nearest anions, and their means are over the cations. The mean bond length averages each kind of bond's median. The formation energy is from the elements' crystals and molecules, whose runs had their own cutoff and k-meshes, with no correction. The electrons' responses are plain r²SCAN's. The spectrum is of independent electrons on a finer mesh, with the empty bands raised by HSE06's shift. Tauc's line is fitted where α is 30,000 to 200,000 per cm, and no gap is given where it ends well below the cells' lowest transitions. The index is at 633 nm, from ε∞ in a finite field, with that spectrum's dispersion.", "check_against_measurements": {"summary": "Against measurements on dense films and bulk glasses of oxides and oxynitrides, this method's mean error, and its root-mean-square error in a change, were: density 1% low and 5% (45 cases); Young's modulus 18% low and 21% (29 cases); index 1% high and 3% (34 cases); dielectric constant κ 3% low and 37% (76 cases); Tauc gap 13% low and 23% (31 cases, and 1 with no value). Over amorphous materials of all sorts, they were 1% high and 2% for 50 bond lengths, and 1% high and 13% for 53 coordination numbers. No formation energy or thermal conductivity was compared.", "properties": {"density": {"bar": "met", "least_change_taken_as_resolved": "12%"}, "Young's modulus": {"bar": "missed, with an error in a change of 21% (23% among films), against a bar of 11% and 64% for predicting no change", "least_change_taken_as_resolved": "26%"}, "refractive index": {"bar": "missed, with an error in a change of 4.1% among films, against a bar of 3.5% and 19% for predicting no change", "least_change_taken_as_resolved": "7%"}, "dielectric constant κ": {"bar": "missed, with an error in a change of 37% (45% among films), against a bar of 15% and 90% for predicting no change", "least_change_taken_as_resolved": "57%"}, "Tauc gap": {"bar": "missed, with an error in a change of 23%, against a bar of 9% and 39% for predicting no change", "least_change_taken_as_resolved": "26%"}, "mean bond length": {"bar": "missed, with an error in a change of 2.7% among films, against a bar of 2% and 22% for predicting no change", "least_change_taken_as_resolved": "4%"}, "mean coordination number": {"bar": "missed, with an error in a change of 13% (15% among films), against a bar of 10% and 69% for predicting no change", "least_change_taken_as_resolved": "17%"}}}, "atoms_in_the_cell": {"Al": 18, "Hf": 2, "O": 66, "Ta": 6, "Ti": 10}, "density_g_per_cm3": 4.962, "youngs_modulus_gpa": 146.688, "mean_coordination": 5.194, "mean_bond_length_angstrom": 1.916, "formation_energy_ev_per_atom": -3.237, "static_dielectric_constant": 14.852, "refractive_index": 2.015, "tauc_gap_ev": 4.371, "bulk_modulus_gpa": 127.488, "shear_modulus_gpa": 56.063, "electronic_dielectric_constant": 3.909, "hse06_gap_between_levels_at_gamma_ev": 4.56, "failures": [], "structure_from_the_learned_potential": {"cubic_cell_side_angstrom": 10.517, "positions_angstrom": {"Al": [[8.177, 1.549, 1.686], [5.609, 3.006, 0.772], [6.207, 3.373, 8.175], [4.803, 7.613, 4.754], [1.902, 7.532, 6.666], [1.406, 0.673, 3.873], [4.596, 6.862, 9.489], [9.033, 9.107, 2.154], [3.341, 4.697, 7.156], [2.3, 2.424, 1.961], [0.432, 8.417, 4.198], [0.566, 0.933, 6.599], [2.551, 5.179, 0.676], [8.997, 7.645, 5.953], [6.172, 6.406, 7.338], [8.862, 10.34, 4.598], [8.514, 9.871, 7.778], [4.955, 3.371, 5.484]], "Hf": [[2.465, 5.573, 3.926], [1.908, 8.106, 1.737]], "O": [[6.789, 5.002, 8.217], [5.963, 6.52, 5.564], [4.352, 6.032, 7.854], [3.631, 9.048, 1.668], [8.492, 6.438, 4.84], [3.528, 0.698, 9.576], [0.789, 4.556, 4.588], [3.637, 8.339, 9.378], [1.814, 5.749, 6.878], [2.508, 3.972, 9.844], [8.035, 1.311, 5.11], [6.066, 7.593, 8.661], [8.72, 3.946, 4.183], [2.881, 9.121, 6.89], [8.399, 9.307, 6.129], [2.077, 3.341, 7.332], [9.04, 8.774, 9.161], [6.414, 4.534, 0.792], [7.665, 2.503, 7.637], [1.39, 9.24, 10.452], [10.2, 8.209, 1.225], [0.297, 7.81, 5.843], [0.721, 2.162, 3.069], [0.148, 2.711, 8.992], [1.128, 7.038, 3.339], [8.27, 6.616, 10.287], [1.141, 8.167, 8.278], [6.465, 1.971, 1.911], [7.474, 5.925, 2.413], [4.103, 2.711, 1.582], [9.598, 0.688, 7.768], [9.226, 8.668, 3.85], [6.674, 3.847, 5.488], [0.057, 0.046, 5.079], [8.888, 3.153, 1.81], [5.644, 10.335, 2.93], [3.314, 6.339, 2.222], [9.414, 4.561, 6.923], [7.566, 8.88, 1.289], [8.124, 6.919, 7.341], [1.945, 4.207, 2.152], [10.35, 6.046, 8.928], [2.248, 0.922, 5.471], [10.367, 2.494, 6.03], [8.817, 0.285, 2.733], [1.539, 6.62, 0.291], [4.943, 0.591, 7.411], [1.584, 1.763, 0.506], [8.514, 1.213, 10.489], [1.305, 9.549, 3.156], [5.446, 7.521, 3.095], [4.226, 5.559, 0.157], [4.728, 3.412, 7.256], [1.656, 0.684, 8.009], [10.019, 5.253, 1.828], [3.582, 4.456, 5.289], [5.705, 9.864, 0.061], [4.858, 9.321, 5.131], [8.59, 3.993, 9.751], [7.016, 10.065, 8.645], [5.728, 7.398, 0.518], [5.39, 4.87, 3.346], [4.836, 1.752, 4.797], [5.777, 2.369, 9.631], [3.119, 7.172, 5.109], [2.982, 1.076, 2.969]], "Ta": [[3.846, 0.01, 6.058], [1.951, 2.268, 9.297], [0.109, 7.676, 9.846], [8.38, 5.019, 0.893], [7.203, 5.316, 4.233], [7.168, 8.518, 9.964]], "Ti": [[5.363, 8.942, 1.804], [8.444, 2.831, 5.817], [5.298, 5.938, 1.818], [4.837, 1.388, 2.978], [5.309, 0.559, 9.241], [10.291, 3.808, 2.98], [2.434, 9.536, 8.981], [8.994, 2.095, 9.038], [8.725, 5.458, 8.363], [0.679, 4.214, 6.449]]}}, "structure_relaxed_by_dft": {"cubic_cell_side_angstrom": 10.504, "positions_angstrom": {"Al": [[8.162, 1.549, 1.679], [5.59, 3.008, 0.764], [6.19, 3.367, 8.164], [4.802, 7.612, 4.747], [1.92, 7.539, 6.64], [1.401, 0.67, 3.882], [4.597, 6.835, 9.493], [9.024, 9.098, 2.138], [3.32, 4.695, 7.158], [2.294, 2.414, 1.969], [0.429, 8.387, 4.176], [0.565, 0.941, 6.583], [2.548, 5.171, 0.673], [8.987, 7.632, 5.948], [6.152, 6.409, 7.329], [8.842, 10.326, 4.587], [8.506, 9.859, 7.767], [4.933, 3.374, 5.479]], "Hf": [[2.459, 5.564, 3.904], [1.934, 8.112, 1.724]], "O": [[6.761, 5.001, 8.204], [5.95, 6.508, 5.557], [4.335, 6.024, 7.853], [3.648, 9.072, 1.682], [8.493, 6.426, 4.834], [3.542, 0.699, 9.553], [0.78, 4.555, 4.573], [3.64, 8.312, 9.39], [1.81, 5.753, 6.855], [2.503, 3.962, 9.841], [8.001, 1.298, 5.093], [6.044, 7.595, 8.65], [8.696, 3.929, 4.181], [2.91, 9.125, 6.88], [8.387, 9.293, 6.118], [2.05, 3.342, 7.339], [9.028, 8.751, 9.141], [6.411, 4.524, 0.802], [7.637, 2.496, 7.616], [1.409, 9.231, 10.43], [10.197, 8.206, 1.21], [0.299, 7.807, 5.83], [0.725, 2.159, 3.07], [0.145, 2.699, 9.023], [1.13, 7.018, 3.319], [8.226, 6.586, 10.259], [1.161, 8.167, 8.255], [6.455, 1.977, 1.9], [7.47, 5.914, 2.415], [4.093, 2.703, 1.584], [9.579, 0.698, 7.749], [9.215, 8.656, 3.832], [6.656, 3.835, 5.482], [0.043, 0.061, 5.068], [8.864, 3.158, 1.8], [5.669, 10.344, 2.937], [3.308, 6.346, 2.196], [9.389, 4.552, 6.918], [7.547, 8.847, 1.301], [8.096, 6.904, 7.324], [1.955, 4.203, 2.153], [10.331, 6.043, 8.915], [2.235, 0.93, 5.485], [10.34, 2.499, 6.024], [8.806, 0.286, 2.718], [1.555, 6.617, 0.278], [4.976, 0.606, 7.394], [1.6, 1.719, 0.52], [8.49, 1.202, 10.474], [1.323, 9.531, 3.163], [5.447, 7.51, 3.094], [4.237, 5.511, 0.158], [4.706, 3.411, 7.248], [1.634, 0.681, 8.009], [10.023, 5.243, 1.844], [3.557, 4.454, 5.287], [5.7, 9.852, 0.07], [4.876, 9.315, 5.121], [8.555, 3.979, 9.727], [7.014, 10.052, 8.64], [5.711, 7.379, 0.527], [5.364, 4.865, 3.353], [4.817, 1.746, 4.807], [5.768, 2.372, 9.616], [3.116, 7.178, 5.086], [2.988, 1.082, 2.993]], "Ta": [[3.876, 0.047, 6.03], [1.958, 2.246, 9.3], [0.138, 7.677, 9.824], [8.367, 4.993, 0.905], [7.194, 5.308, 4.235], [7.163, 8.489, 9.953]], "Ti": [[5.381, 8.943, 1.823], [8.415, 2.814, 5.811], [5.285, 5.928, 1.815], [4.836, 1.399, 2.97], [5.331, 0.548, 9.228], [10.282, 3.813, 2.994], [2.464, 9.528, 8.954], [8.974, 2.092, 9.023], [8.696, 5.454, 8.365], [0.664, 4.214, 6.441]]}}, "run_times": ["melt and quench on the learned potential PET-MAD-S 1.6 (with VASP's single points, to correct its pressure), 6 runs (99 to 102 atoms): 6,152 to 9,066 s each on 4 vCPUs (AMD EPYC).", "r²SCAN+rVV10 relaxation in VASP, 6 runs (99 to 102 atoms): 182 to 917 s each on 16 vCPUs (AMD EPYC, Intel Xeon).", "r²SCAN response to a field in VASP, 4 runs (99 to 102 atoms): 1,060 to 1,883 s each on 16 vCPUs (AMD EPYC).", "r²SCAN+rVV10 force constants in VASP, 4 runs (99 to 102 atoms): 555 to 1,122 s each on 16 vCPUs (AMD EPYC, Intel Xeon).", "r²SCAN+rVV10 elastic constants in VASP, 5 runs (99 to 102 atoms): 892 to 1,820 s each on 16 vCPUs (AMD EPYC, Intel Xeon).", "HSE06 levels in VASP, 4 runs (99 to 102 atoms): 200 to 237 s each on 16 vCPUs (AMD EPYC).", "r²SCAN optical spectrum in VASP, 4 runs (99 to 102 atoms): 458 to 896 s each on 16 vCPUs (AMD EPYC).", "r²SCAN+rVV10 elastic constants in VASP, with no result: 804 s on 16 vCPUs (Intel Xeon)."]}